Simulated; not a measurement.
{"formula": "LiLuSiO4", "space_group": "Pnma", "property": "relaxed structure and formation energy", "method": {"name": "r²SCAN", "program": "dft", "known_error": "On oxides and halides in our tests, it missed measured formation enthalpies by 0.07 eV per atom and volumes by 1% on average. Its competing phases and elements may have used any of our builds. Put on one zero, their energies agreed within 0.13 meV per atom in nine of ten, but about one magnetic run in fifty ended in another state."}, "notes": ["A learned potential took the relaxation's first steps, and DFT finished it. No distortion of lower symmetry was looked for, except any that an order of spins or orbitals brings, so the crystal may be unstable against one.", "The hull is built from a list of measured and predicted phases of these elements, in the same method. Most of those were relaxed by a learned potential and then loosely by DFT, which in a few left the potential's cell as it was.", "A label such as O1 counts that element's sites, in the structure's order.", "The formation energy is relative to bcc Li, hcp Lu (ferromagnetic in r²SCAN, unlike the real metal; the moments lower that metal by about 25 meV per Lu atom), diamond Si and O₂ molecules.", "The gap in r²SCAN is typically 20 to 30% too narrow, by our tests."], "values": {"formation_energy_eV_per_atom": -3.242, "energy_above_hull_meV_per_atom": 0, "cohesive_energy_eV_per_atom": 6.38, "band_gap_eV": 5.42, "gap_is_direct": true, "least_direct_gap_eV": 5.42, "density_g_per_cm3": 5.62, "volume_Å3_per_atom": 11.56, "magnetic_order": "none", "dimensions_of_bonding": 3, "is_polar": false, "nearest_neighbours_Å": {"Si–O": 1.61, "Li–O": 2.15, "Lu–O": 2.17}, "neighbours": {"Li": "6 O (2 at 2.15, 2 at 2.20 and 2 at 2.24 Å) [LiO₆ octahedron, angles 74 to 106°]", "Lu": "6 O at 2.17 to 2.28 Å [LuO₆ octahedron, angles 68 to 114°]", "Si": "4 O (1 at 1.61, 1 at 1.62 and 2 at 1.66 Å) [SiO₄ tetrahedron, angles 100 to 117°]", "O1": "1 Si at 1.62 Å, 2 Li at 2.15 Å and 1 Lu at 2.17 Å", "O2": "1 Si at 1.61 Å, 1 Lu at 2.24 Å and 2 Li at 2.24 Å", "O3": "1 Si at 1.66 Å, 2 Lu at 2.19 and 2.28 Å and 1 Li at 2.20 Å"}, "shortest_distances_of_other_pairs_Å": {"Li–Si": 2.71, "Lu–Si": 2.95, "Li–Li": 3.1, "Li–Lu": 3.34, "Si–Si": 3.71, "Lu–Lu": 3.99}, "lowest_mixture_of_other_formulas": [{"formula": "Lu2SiO5", "space_group": "C2/c", "share_of_atoms": 0.571, "formation_energy_eV_per_atom": -3.62, "structure_is_from": "the Materials Project"}, {"formula": "Li2SiO3", "space_group": "Cmc2_1", "share_of_atoms": 0.429, "formation_energy_eV_per_atom": -2.734, "structure_is_from": "the Materials Project"}], "energy_above_that_mixture_meV_per_atom": -2}, "structure": {"cell": {"a": 10.702, "b": 6.198, "c": 4.881}, "sites": [["Li", "4a", 0, 0, 0], ["Lu", "4c", 0.2232, 0.25, 0.4767], ["Si", "4c", 0.4129, 0.25, 0.9149], ["O", "4c", 0.0519, 0.25, 0.7158], ["O", "4c", 0.4037, 0.25, 0.2434], ["O", "8d", 0.1621, 0.545, 0.2714]], "relaxed_in": "r²SCAN", "before_relaxation": {"source": "a guess, made by putting other elements into another crystal's structure, and relaxing or resizing it with learned potentials", "space_group": "Pnma", "cell": {"a": 10.693, "b": 6.179, "c": 4.866}, "sites": [["Li", "4a", 0, 0, 0], ["Lu", "4c", 0.223, 0.25, 0.4745], ["Si", "4c", 0.413, 0.25, 0.9135], ["O", "4c", 0.0521, 0.25, 0.7171], ["O", "4c", 0.4039, 0.25, 0.2427], ["O", "8d", 0.1616, 0.5444, 0.2691]]}}, "notes_on_the_results": {"notes": ["Through its 6 O, Li shares edges with 2 Li, 2 Lu and 2 Si, and corners with 4 Lu and 2 Si. Through its 6 O, Lu shares edges with 2 Li and 1 Si, and corners with 4 Li, 4 Lu (Lu–O–Lu 127°) and 4 Si. Through its 4 O, Si shares edges with 2 Li and 1 Lu, and corners with 2 Li and 4 Lu.", "Another structure of this formula, one built by analogy with a form of LiYSiO₄, in space group P2_1/c, lies 3 meV per atom below the crystal, which counts as a tie, and has nearly the same volume.", "The relaxed crystal is itself among the listed phases, one built by analogy with a form of LiTmSiO₄.", "No moments survive from a start with parallel spins.", "The band gap is direct, at Γ."]}, "run_times": {"relaxation_and_ground_state": ["The learned potential PET-MAD, first guess at the structure, which DFT may not use (28 atoms): 18 s on 4 vCPUs (AMD EPYC).", "r²SCAN single point (28 atoms, 36 k-points, spin-polarised): 37 s on 4 vCPUs (Intel Xeon).", "r²SCAN single point (28 atoms, 120 k-points): 17 s on 16 vCPUs (Intel Xeon).", "r²SCAN relaxation (28 atoms, 36 k-points, 6 steps): 16 s on 16 vCPUs (Intel Xeon).", "r²SCAN single point with band energies (28 atoms, 36 k-points, bands at 67 k-points): 15 s on 16 vCPUs (Intel Xeon).", "r²SCAN single point with band energies (28 atoms, 36 k-points, bands at 4 k-points): 21 s on 4 vCPUs (Intel Xeon).", "Together these used 18 vCPU-minutes."]}}